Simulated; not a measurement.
{"formula": "CsLaCoO4", "space_group": "P2_1/m", "property": "refractive index and optical absorption", "method": {"name": "r²SCAN+U by independent particles, moved to HSE06's gap, without excitons, local fields, phonons or spin–orbit coupling", "program": "dft", "known_error": "We have no test on magnets, and in our tests on 54 other crystals with direct gaps over 1.2 eV, it missed the refractive index measured below the gap by 3% on average."}, "notes": ["In a magnet one shift for all transitions is crude, and those within an ion's own shell, which colour many such crystals, are missing. r²SCAN+U misplaces the f levels of La, so the transitions from or to them are unreliable.", "The onsets share the error of HSE06's gap. In our tests on 44 magnetic insulators of 3d metals, HSE06 missed the measured gap, mostly an edge of absorption, by 0.7 eV on average, and was usually too wide.", "The remaining notes are on the crystal's structure and ground state.", "In our tests on oxides, the gap in r²SCAN with a U missed measured ones by 0.5 eV on average, and was about as often too wide as too narrow.", "r²SCAN+U can choose the wrong magnetic order, or give one to a crystal that really has none."], "structure": {"cell": {"a": 5.893, "b": 5.813, "c": 8.088, "beta": 92.21}, "sites": [["Cs", "2e", 0.2522, 0.25, 0.396], ["La", "2e", 0.7129, 0.25, 0.9625], ["Co", "2e", 0.2064, 0.25, 0.8328], ["O", "2e", 0.1141, 0.25, 0.0423], ["O", "2e", 0.9473, 0.25, 0.7153], ["O", "4f", 0.4012, 0.012, 0.8233]], "relaxed_in": "r²SCAN+U (U = 2.3 eV on Co)", "starting_structure": "a calculated one from the Alexandria database"}, "values": {"refractive_index_at_long_wavelengths": 1.9, "electronic_permittivity": 3.62, "refractive_index_at_589_nm": 1.98, "refractive_index_at_589_nm_by_polarisation": {"at 44° from c": 1.93, "at 44° from b": 1.93, "nearly perpendicular to the bc plane": 2.08}, "birefringence_at_long_wavelengths": 0.129, "birefringence_at_589_nm": 0.156, "abbe_number": 14, "onset_of_direct_absorption_at_1_per_μm_eV": 3.14, "onset_above_band_gap_eV": 0.07, "onset_of_direct_absorption_at_10_per_μm_eV": 3.57, "direct_absorption_at_589_nm_per_μm": 0, "efficiency_of_an_ideal_solar_cell_0.5_μm_thick_by_direct_absorption_percent": 3.3}, "ground_state": {"method": "r²SCAN+U", "program": "dft", "energy_above_hull_meV_per_atom": 79, "magnetic_order": "antiferromagnetic"}, "notes_on_the_results": {"notes": ["Every transition is moved up by 1.29 eV, which makes the least direct gap 3.08 eV, as in HSE06. That is also its band gap, to within 0.02 eV.", "The transition across r²SCAN+U's least direct gap is weak: its Kane energy 2|p|²/m is 0.01 eV, as a mean over polarisations. No transition at that point up to 3.0 eV higher has a mean Kane energy of 1 eV.", "Some polarisation reaches 1 per μm at 3.08 eV, and at 3.25 eV all of them do, a spread of 0.17 eV. The first polarisation lies at 15° from a and the last at 12° from c, 86° apart. In between, the strongest absorption falls back to 1.8 per μm, at 3.14 eV.", "Up to 10 eV, the mean ε₂, smoothed by 0.1 eV, has peaks of 2.4 at 3.9 eV, 3.0 at 4.7 eV, 3.2 at 6.9 eV and 3.0 at 7.4 eV.", "Sunlight (AM1.5G) offers 1.5 mA/cm² above the band gap of 3.07 eV, of which a film 500 nm thick on a mirror, with no reflection at its front, absorbs 1.3. With only the radiative loss of a perfect absorber with that gap, a film's efficiency would be 3.3%."]}, "run_times": {"this_property": ["HSE06 single point with band energies (28 atoms, 18 k-points, bands at 6 k-points, spin-polarised): 86 s on 32 vCPUs (Intel Xeon).", "r²SCAN+U single point with independent-particle optics (28 atoms, 75 k-points, 297 bands, k·p interpolation between the k-points, spin-polarised): 3.4 min on 16 vCPUs (Intel Xeon).", "r²SCAN+U single point with independent-particle optics (28 atoms, 75 k-points, 1 k-point for the optics, 113 empty bands, spin-polarised): 80 s on 16 vCPUs (Intel Xeon).", "Together these used 2.0 vCPU-hours."]}}